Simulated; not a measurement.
{"formula": "KMgRhCl6", "space_group": "P312", "property": "effective masses", "method": {"name": "r²SCAN+rVV10 without spin–orbit coupling or phonons, as the bare bands' conductivity masses, averaged over each edge's carriers at 300 K", "program": "The DFT code and BoltzTraP2 26.3.1"}, "notes": ["A carrier's mass is the harmonic mean over directions.", "The distance to the next band is the least at one k-point, among the states within 0.1 eV of the edge.", "Coordinates of k are in the reciprocal axes of the conventional cell.", "The remaining notes are on the crystal's structure and ground state.", "In our tests on compounds of Rh, Ir, Pd, Pt or Au with oxygen or a halogen, the gap in r²SCAN+rVV10 was typically 30 to 50% narrower than HSE06's, which may itself be too wide."], "caution": "Some of these results are doubtful; see the notes after them.", "structure": {"cell": {"a": 6.245, "c": 6.876}, "sites": [["K", "1a", 0, 0, 0], ["Mg", "1d", "1/3", "2/3", 0.5], ["Rh", "1f", "2/3", "1/3", 0.5], ["Cl", "6l", 0.3708, 0.0166, 0.3019]], "relaxed_in": "r²SCAN+rVV10", "starting_structure": "a calculated one from the Alexandria database"}, "values": {"electron_mass_mₑ": 6.7, "electron_masses_by_direction_mₑ": {"in the ab plane": 8.1, "along c": 4.9}, "electron_density_of_states_mass_mₑ": 9.1, "effective_density_of_conduction_states_at_300_K_per_cm3": 6.9e+20, "conduction_bottom_at": "near k = (0.32, 0.32, 0.3)", "distance_to_the_next_conduction_band_eV": 0.05, "hole_mass_mₑ": 9.8, "hole_masses_by_direction_mₑ": {"in the ab plane": 11, "along c": 8.2}, "hole_density_of_states_mass_mₑ": 12, "effective_density_of_valence_states_at_300_K_per_cm3": 1e+21, "valence_top_at": "M", "distance_to_the_next_valence_band_eV": 0.0}, "ground_state": {"method": "r²SCAN+rVV10", "program": "dft", "energy_above_hull_meV_per_atom": 25, "magnetic_order": "none"}, "notes_on_the_results": {"on_the_method": {"known_error": "We have no test on bands as narrow as its electrons' and holes', whose masses depend strongly on the functional, and whose real carriers often hop as small polarons."}}, "run_times": {"this_property": ["r²SCAN+rVV10 single point with band energies, 2 runs (9 atoms, 4×4×4 k-mesh): 10 s (bands at 40 k-points) and 15 s (bands at 1 k-point) on 4 vCPUs.", "r²SCAN+rVV10 single point with band energies, 3 runs (9 atoms, 4×4×4 k-mesh): from 6 s (bands at 206 k-points) to 24 s (bands at 320 k-points) on 16 vCPUs, summing to 47 s.", "BoltzTraP2, band interpolation and Boltzmann transport (9 atoms, 5 bands, 206 irreducible k-points): 4 s on 4 vCPUs (AMD EPYC).", "Together these used 14 vCPU-minutes."]}}